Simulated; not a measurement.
{"formula": "Pb2PdCl6", "space_group": "P2_1/c", "property": "band gap", "method": {"name": "HSE06, without phonons or spin–orbit coupling, but for the values that name the coupling", "program": "dft", "known_error": "We have no test on such crystals, and in our tests on nine compounds of Pd, Pt or Ir without moments, none an oxide, fluoride or chloride, HSE06 missed the measured gap by 0.3 eV on average, either way."}, "notes": ["If this gap lies between the filled and the empty d levels of Pd, excitations within that shell can absorb light far below it.", "The change that spin–orbit coupling makes to the gap is from HSE06 made self-consistent with it.", "If this is a halide perovskite, its gap with the coupling is far too narrow: in our tests by 0.5 eV with germanium, and in static cubic cells by 1.1 to 2.1 with tin and 1.5 with lead.", "Coordinates of k are in the reciprocal axes of the conventional cell."], "values": {"band_gap_eV": 2.87, "gap_type": "indirect", "valence_top_at": "zone-boundary point k = (0.5, 0, 0)", "conduction_bottom_at": "zone-boundary point k = (0.5, 0.5, 0)", "least_direct_gap_eV": 2.98, "least_direct_gap_at": "zone-boundary point k = (0.5, 0, 0)", "band_gap_with_spin_orbit_eV": 2.83, "least_direct_gap_with_spin_orbit_eV": 2.94}, "structure": {"cell": {"a": 8.964, "b": 6.192, "c": 8.146, "beta": 90.85}, "sites": [["Pb", "4e", 0.2785, 0.0508, 0.6208], ["Pd", "2a", 0, 0, 0], ["Cl", "4e", 0.0487, 0.1923, 0.3483], ["Cl", "4e", 0.2457, 0.6106, 0.4717], ["Cl", "4e", 0.4385, 0.1369, 0.3282]], "relaxed_in": "r²SCAN+rVV10", "starting_structure": "a calculated one from the Materials Project"}, "ground_state": {"method": "r²SCAN+rVV10", "program": "dft", "energy_above_hull_meV_per_atom": 4, "band_gap_eV": 1.6, "band_gap_with_spin_orbit_eV": 1.56, "magnetic_order": "none"}, "run_times": {"this_property": ["HSE06 single point with band energies, 2 runs (18 atoms): 23 s (12 k-points, bands at 2 k-points) and 42 s (24 k-points, bands at 5 k-points) on 16 vCPUs (AMD EPYC).", "HSE06+SOC single point with band energies (18 atoms, 12 k-points, bands at 2 k-points): 1.8 min on 32 vCPUs (AMD EPYC).", "Together these used 76 vCPU-minutes."]}}